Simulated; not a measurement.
{"material": "amorphous SiO₂/largely crystalline HfO₂ with an oxide layer of 50% Cs and 50% Tl", "family": "dipole layers between amorphous silica and largely crystalline hafnia", "design": {"dopant": "Tl", "codopant": "Cs", "share": 50}, "added_cations_1e14_per_cm2": {"Cs": 3.63, "Tl": 3.63}, "method": "Learned potentials made this structure. NEP89 quenched the two films, and PET-MAD relaxed them, and then, with every mass set to 25 u, melted the middle of the stack at 5000 K, held it at 3200 K for 4.5 ps, cooled it to 1400 K in 9 ps and then to 100 K, and relaxed it. r²SCAN at 500 eV (PAW, Γ point, dipole correction) then relaxed it for up to 12 steps, towards 0.12 eV/Å. Atoms tagged 0 stayed where the potentials put them, and those tagged 2 moved as one body. The undoped stacks' and crystalline oxides' values were calculated beforehand in the DFT code, with the same PAW files. A threshold shift is the vacuum step of a blank, which is the same stack with a layer of HfO₂, less this stack's.", "check_against_measurements": "This method missed its check: for six elements, differences between mean shifts were 0.32 V off, where 0.25 was allowed and predicting no change gives 0.44. That supports a large change's direction, and not its size. The other quantities are unchecked. No measured shift was compared for Cs. No measured shift was compared for Tl.", "limits": "There is no silicon channel, gate metal or fixed charge, and the layer was put at the interface by hand. The potentials have no explicit long-range electrostatics. PET-MAD's energies favour large dipoles more than r²SCAN's do, so it probably exaggerates differences between layers. The slab's free faces can set its gap. The melt's height is fixed by an assumed volume for each oxide, which the added thickness mostly repeats.", "note": "This is one small glass. Its step scatters from glass to glass by 0.6 to 1.2 V, depending on the layer, so only the mean of many is a prediction. A state's shares are as the DFT code divides it among the atoms, and another division would give other shares.", "zero_of_the_shifts": "The blank only adds HfO₂ to HfO₂, which should shift nothing, yet its vacuum step lies 0.26 ± 0.05 V from that of the stack with no layer, for an unknown cause. So the zero of these shifts is unsure by about that much, and those from the blank were mostly more negative than the measured ones.", "threshold_shift_of_all_cells_V": {"mean": -1.722, "standard_error": 0.103, "cells": 122, "mean_from_the_stack_with_no_layer": -1.457}, "r2SCAN": {"vacuum_step_hafnia_less_silica_eV": 2.379, "slab_gap_eV": 1.408, "highest_filled_state_shares": {"Si": 0.0, "O": 0.57, "Hf": 0.06, "Tl": 0.37, "Cs": 0.0}, "lowest_empty_state_shares": {"Si": 0.31, "O": 0.67, "Hf": 0.0, "Tl": 0.0, "Cs": 0.01}, "threshold_shift_V": -4.354, "largest_force_left_eV_per_angstrom": 0.114, "dopants": {"Cs": {"effective_coordination_number": 6.61, "oxygen_bond_angstrom": 3.161, "share_of_its_oxygens_on_Si": 0.59, "share_of_its_oxygens_on_Hf": 0.48}, "Tl": {"effective_coordination_number": 3.53, "oxygen_bond_angstrom": 2.581, "share_of_its_oxygens_on_Si": 0.36, "share_of_its_oxygens_on_Hf": 0.79}}, "Si_O_Si_bridges": 46, "oxygens_on_one_Si": 4, "O_O_bonds": 0}, "structure_from_the_learned_potentials": {"cell_angstrom": [10.5, 10.5, 30.0], "elements": "Si Si O O O Si O Si Si O O Si O O Si O O O O O O Si O O Si Si Si Si O O O Si O O O O Si O Si O O O O O Si O O O Si O O Si O Si O O Si O O O Si O Si O O O O O Si O Si O O O O Hf O Hf O Hf O O Hf O Hf Hf O O Hf O O O Hf O Hf O Hf O O O Hf O Hf O Hf Hf O Hf O O O O O O O O O O O O Hf O O O O Hf Hf O O Hf O O O Hf Hf Hf O Hf O O Hf O O O Tl Cs Cs Tl Cs O Tl Tl O Cs O O", "tags": "011011000100011110110110101111011001110111111100100100111010000011000100212111112222122221121212211111221112212111212121221212121222212221112211111111111111", "positions_angstrom": [[5.265, 9.789, 6.3], [7.574, 5.758, 9.312], [1.463, 6.146, 13.582], [4.364, 3.748, 6.705], [8.696, 5.414, 10.433], [0.296, 5.52, 14.553], [2.082, 4.79, 7.356], [4.171, 7.804, 8.314], [0.012, 1.104, 7.027], [3.738, 9.574, 11.976], [4.382, 6.175, 8.033], [0.307, 8.926, 6.036], [2.952, 1.602, 7.51], [10.137, 1.813, 13.393], [9.388, 8.5, 11.475], [7.9, 3.07, 13.181], [6.858, 5.425, 12.449], [5.263, 8.869, 7.678], [9.83, 3.266, 11.254], [9.5, 10.054, 11.962], [6.665, 4.502, 8.826], [4.005, 8.076, 11.45], [1.79, 2.924, 9.26], [0.81, 10.486, 6.139], [0.047, 0.243, 13.084], [8.231, 9.89, 6.273], [1.317, 6.578, 12.055], [6.75, 6.883, 11.765], [2.62, 3.773, 12.783], [1.508, 0.4, 12.33], [0.596, 0.721, 8.526], [6.69, 3.798, 12.434], [9.986, 4.514, 13.555], [3.448, 6.298, 5.665], [4.139, 8.991, 5.374], [8.002, 7.872, 12.121], [2.914, 0.411, 11.567], [6.725, 3.081, 10.937], [2.056, 1.378, 8.844], [2.792, 7.081, 11.679], [9.243, 8.373, 9.86], [0.012, 10.007, 14.46], [6.611, 6.773, 10.145], [5.236, 3.508, 13.057], [10.109, 4.617, 10.411], [3.907, 1.637, 11.889], [1.498, 8.148, 5.245], [10.365, 4.466, 8.832], [9.491, 3.173, 12.847], [6.758, 9.815, 5.614], [2.825, 8.132, 7.456], [5.71, 3.526, 9.735], [8.307, 6.558, 8.125], [2.994, 7.885, 5.848], [4.209, 8.164, 9.859], [2.753, 0.442, 9.946], [3.918, 3.277, 12.072], [8.932, 0.849, 6.664], [0.229, 7.778, 11.962], [9.318, 9.075, 5.347], [3.603, 5.219, 6.925], [0.397, 2.699, 6.917], [4.455, 2.186, 7.312], [5.073, 0.924, 6.475], [4.382, 3.96, 10.59], [0.832, 5.455, 11.017], [5.297, 2.321, 8.711], [10.45, 8.149, 7.454], [1.056, 3.74, 8.026], [5.357, 7.593, 12.225], [9.045, 8.014, 8.284], [8.076, 9.159, 7.706], [2.082, 5.667, 24.695], [0.312, 10.002, 19.045], [9.078, 5.667, 24.692], [7.246, 6.105, 20.65], [4.261, 1.918, 18.909], [7.38, 3.105, 20.461], [10.065, 6.805, 15.175], [7.316, 0.174, 20.529], [9.071, 2.857, 24.751], [2.077, 0.416, 24.701], [0.329, 1.708, 24.329], [0.333, 0.455, 22.746], [0.281, 5.563, 20.617], [9.085, 9.546, 23.232], [9.083, 0.418, 24.703], [0.328, 3.181, 22.943], [3.83, 6.957, 24.328], [5.952, 4.501, 21.15], [1.472, 7.144, 20.291], [5.58, 8.107, 24.755], [2.01, 8.659, 19.21], [5.576, 0.416, 24.688], [10.019, 6.026, 17.186], [7.338, 0.449, 22.745], [2.081, 4.294, 23.224], [8.919, 4.453, 21.15], [2.01, 1.676, 20.362], [9.101, 9.651, 21.061], [5.223, 8.509, 18.187], [3.371, 7.772, 17.935], [9.076, 4.292, 23.226], [7.316, 5.703, 22.746], [3.938, 0.725, 20.589], [9.262, 8.477, 19.167], [5.812, 3.661, 16.817], [5.573, 4.296, 23.228], [2.082, 2.859, 24.752], [0.383, 7.813, 17.874], [2.08, 8.109, 24.754], [7.348, 4.712, 19.117], [1.992, 9.756, 21.098], [5.879, 7.049, 16.849], [7.335, 8.427, 22.943], [9.078, 7.007, 20.525], [5.575, 5.664, 24.706], [0.067, 4.92, 18.725], [3.818, 0.447, 22.74], [5.937, 1.754, 20.924], [5.581, 9.538, 23.224], [5.573, 2.857, 24.752], [1.82, 4.421, 21.098], [3.831, 8.423, 22.935], [8.415, 6.991, 17.908], [3.825, 1.707, 24.322], [5.645, 1.767, 17.616], [3.827, 3.171, 22.927], [5.557, 10.313, 17.109], [7.329, 6.956, 24.33], [0.333, 8.427, 22.933], [0.335, 5.704, 22.741], [7.323, 3.177, 22.933], [0.338, 0.678, 20.705], [0.333, 6.96, 24.323], [2.082, 9.545, 23.226], [3.834, 5.7, 22.744], [6.904, 5.352, 17.296], [5.602, 9.782, 21.123], [7.223, 1.825, 18.756], [7.326, 1.71, 24.324], [9.085, 8.107, 24.755], [5.986, 7.276, 19.713], [7.571, 9.483, 18.883], [3.798, 5.647, 20.153], [9.611, 2.139, 17.001], [7.807, 8.826, 15.315], [2.248, 3.349, 18.641], [3.893, 5.698, 15.292], [8.959, 1.705, 20.632], [2.128, 2.577, 14.799], [1.603, 8.603, 15.59], [8.52, 4.856, 16.366], [6.64, 10.468, 10.21], [3.799, 9.763, 19.257], [0.919, 4.723, 15.802]]}, "structure_after_r2SCAN": {"cell_angstrom": [10.5, 10.5, 30.0], "elements": "Si Si O O O Si O Si Si O O Si O O Si O O O O O O Si O O Si Si Si Si O O O Si O O O O Si O Si O O O O O Si O O O Si O O Si O Si O O Si O O O Si O Si O O O O O Si O Si O O O O Hf O Hf O Hf O O Hf O Hf Hf O O Hf O O O Hf O Hf O Hf O O O Hf O Hf O Hf Hf O Hf O O O O O O O O O O O O Hf O O O O Hf Hf O O Hf O O O Hf Hf Hf O Hf O O Hf O O O Tl Cs Cs Tl Cs O Tl Tl O Cs O O", "tags": "011011000100011110110110101111011001110111111100100100111010000011000100212111112222122221121212211111221112212111212121221212121222212221112211111111111111", "positions_angstrom": [[5.265, 9.789, 6.3], [7.588, 5.748, 9.321], [1.457, 6.091, 13.663], [4.364, 3.748, 6.705], [8.71, 5.389, 10.43], [0.366, 5.327, 14.637], [2.082, 4.79, 7.356], [4.171, 7.804, 8.314], [0.012, 1.104, 7.027], [3.725, 9.558, 11.949], [4.382, 6.175, 8.033], [0.307, 8.926, 6.036], [2.952, 1.602, 7.51], [10.106, 1.72, 13.39], [9.431, 8.45, 11.484], [7.9, 3.034, 13.149], [6.86, 5.41, 12.431], [5.263, 8.869, 7.678], [9.836, 3.225, 11.254], [9.531, 10.001, 11.954], [6.665, 4.502, 8.826], [3.995, 8.048, 11.466], [1.795, 2.924, 9.245], [0.81, 10.486, 6.139], [0.078, 0.169, 13.1], [8.231, 9.89, 6.273], [1.341, 6.509, 12.134], [6.763, 6.871, 11.765], [2.58, 3.721, 12.748], [1.496, 0.406, 12.271], [0.596, 0.721, 8.526], [6.69, 3.785, 12.434], [10.01, 4.44, 13.557], [3.448, 6.298, 5.665], [4.139, 8.991, 5.374], [8.039, 7.824, 12.111], [2.914, 0.407, 11.557], [6.729, 3.082, 10.923], [2.056, 1.378, 8.844], [2.813, 7.031, 11.735], [9.273, 8.354, 9.854], [0.135, 9.869, 14.433], [6.625, 6.766, 10.141], [5.236, 3.487, 13.038], [10.125, 4.588, 10.436], [3.935, 1.62, 11.848], [1.498, 8.148, 5.245], [10.365, 4.466, 8.832], [9.504, 3.101, 12.863], [6.758, 9.815, 5.614], [2.825, 8.132, 7.456], [5.706, 3.53, 9.742], [8.307, 6.558, 8.125], [2.994, 7.885, 5.848], [4.168, 8.132, 9.858], [2.76, 0.438, 9.924], [3.901, 3.265, 12.078], [8.932, 0.849, 6.664], [0.263, 7.719, 11.964], [9.318, 9.075, 5.347], [3.603, 5.219, 6.925], [0.397, 2.699, 6.917], [4.455, 2.186, 7.312], [5.073, 0.924, 6.475], [4.378, 3.958, 10.582], [0.847, 5.422, 11.044], [5.297, 2.321, 8.711], [10.45, 8.149, 7.454], [1.056, 3.74, 8.026], [5.387, 7.624, 12.192], [9.045, 8.014, 8.284], [8.076, 9.159, 7.706], [2.309, 4.868, 24.977], [0.544, 9.274, 19.311], [9.305, 4.868, 24.974], [7.489, 5.332, 20.954], [4.509, 1.243, 19.248], [7.607, 2.347, 20.739], [10.124, 6.479, 15.444], [7.544, -0.598, 20.841], [9.298, 2.058, 25.033], [2.304, -0.383, 24.983], [0.556, 0.909, 24.611], [0.56, -0.344, 23.028], [0.482, 4.788, 20.877], [9.311, 8.747, 23.514], [9.31, -0.381, 24.985], [0.555, 2.382, 23.225], [4.057, 6.158, 24.609], [6.182, 3.716, 21.417], [1.653, 6.37, 20.496], [5.806, 7.308, 25.036], [2.236, 7.926, 19.497], [5.802, -0.383, 24.97], [10.218, 5.375, 17.41], [7.564, -0.35, 23.027], [2.308, 3.495, 23.506], [9.145, 3.684, 21.418], [2.258, 0.893, 20.696], [9.334, 8.877, 21.33], [5.474, 7.849, 18.538], [3.624, 7.092, 18.189], [9.302, 3.493, 23.508], [7.543, 4.904, 23.027], [4.212, -0.004, 20.912], [9.489, 7.746, 19.467], [6.0, 3.045, 17.127], [5.8, 3.498, 23.51], [2.309, 2.06, 25.034], [0.611, 7.132, 18.09], [2.307, 7.31, 25.035], [7.61, 3.974, 19.389], [2.183, 8.946, 21.371], [6.134, 6.458, 17.12], [7.561, 7.628, 23.224], [9.3, 6.241, 20.783], [5.802, 4.866, 24.988], [0.264, 4.243, 18.914], [4.045, -0.352, 23.022], [6.173, 0.969, 21.231], [5.807, 8.739, 23.506], [5.799, 2.058, 25.034], [2.012, 3.627, 21.316], [4.058, 7.624, 23.216], [8.646, 6.302, 18.182], [4.052, 0.908, 24.603], [5.836, 1.13, 17.906], [4.054, 2.372, 23.209], [5.761, 9.677, 17.398], [7.556, 6.157, 24.611], [0.56, 7.628, 23.214], [0.561, 4.905, 23.022], [7.549, 2.378, 23.215], [0.572, -0.092, 21.011], [0.56, 6.162, 24.605], [2.308, 8.746, 23.508], [4.061, 4.901, 23.025], [7.121, 4.732, 17.614], [5.838, 8.983, 21.37], [7.409, 1.11, 19.026], [7.552, 0.911, 24.605], [9.312, 7.308, 25.037], [6.248, 6.482, 19.945], [7.788, 8.742, 19.154], [4.047, 4.866, 20.448], [9.752, 1.56, 17.422], [7.94, 8.385, 15.748], [2.439, 2.522, 18.988], [3.9, 5.337, 15.898], [9.198, 0.934, 20.884], [2.177, 2.372, 14.894], [1.497, 8.351, 15.997], [8.702, 4.229, 16.599], [6.684, 10.557, 10.6], [4.023, 9.067, 19.546], [1.046, 4.379, 15.751]]}, "run_times": ["melt and quench of 2 cells with the learned potential PET-MAD, 64 runs (156 atoms): 1,880 to 4,487 s each on 4 vCPUs (AMD EPYC, Intel Xeon).", "r²SCAN relaxation, 124 runs (156 atoms): 123 to 1,184 s each on 16 vCPUs (AMD EPYC, Intel Xeon).", "HSE06 single point, 4 runs (156 atoms): 455 to 1,571 s each on 16 vCPUs (AMD EPYC, Intel Xeon)."]}